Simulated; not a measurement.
{"formula": "Sn4As3", "space_group": "R-3m", "property": "relaxed structure and ground state", "method": {"name": "r²SCANh", "program": "dft", "in_general": "The crystal is relaxed with density functional theory in a plane-wave PAW code, using r²SCANh, a hybrid of r²SCAN with a tenth of exact exchange, with spin. DFT starts from a learned potential's guess (PET-MAD or PET-OMat) where that lies near the starting structure, and from the starting structure too where the guess goes far. A few collinear magnetic orders are tried wherever a moment survives, and the relaxation keeps the starting symmetry unless such an order lowers it. All this is at 0 K, for perfectly ordered crystals, without zero-point energy, spin–orbit coupling, a Hubbard U or long-range dispersion forces. Here r²SCAN relaxes each crystal first and searches its magnetic orders. r²SCANh then relaxes it again on a coarser k-mesh, and its energy is corrected to the usual mesh by the change that r²SCAN shows between the two. That leaves an error of about 2 meV per atom in an insulator, and up to 20 in a metal. Where both functionals give a crystal no moments and a gap of over 0.15 eV, and r²SCAN shows that the coarser mesh displaces its structure, that is corrected in the same way."}, "notes": ["r²SCANh began from r²SCAN's result, and ran on a coarser k-mesh. Its energy is corrected to the usual mesh by the change that r²SCAN shows between the two, which in a metal leaves it uncertain by 5 to 20 meV per atom."], "structure": {"cell": {"a": 4.092, "c": 37.05}, "sites": [["Sn", "6c", 0, 0, 0.1343], ["Sn", "6c", 0, 0, 0.2899], ["As", "3a", 0, 0, 0], ["As", "6c", 0, 0, 0.4305]], "relaxed_in": "r²SCANh", "starting_structure": "a calculated one from the Materials Project", "before_relaxation": {"space_group": "R-3m", "cell": {"a": 4.113, "c": 36.492}, "sites": [["Sn", "6c", 0, 0, 0.1352], ["Sn", "6c", 0, 0, 0.2891], ["As", "3a", 0, 0, 0], ["As", "6c", 0, 0, 0.43]]}}, "values": {"volume_Å3_per_atom": 25.58, "density_g_per_cm3": 6.49, "formation_energy_eV_per_atom": -0.023, "band_gap_eV": 0.0, "magnetic_order": "none"}, "measured": ["Measured at an unlisted temperature: a = 4.083 Å and c = 36.002 Å (Philosophical Magazine, Serie 7 20, 913, 1935; COD 1010003). Cells that old were often given in kX units, and so may be 0.2% too short. The relaxed volume is 3.4% larger. Only the cell is compared, since that entry's coordinates are uncertain."], "notes_on_the_results": {"notes": ["Relaxed Sn₄As₃: space group R-3m, 7 atoms in the primitive cell, 25.58 Å³ per atom, 6.49 g/cm³", "Neighbours: Sn1 has 3 As at 2.73 Å and 3 Sn at 3.36 Å. Sn2 has 6 As (3 at 2.86 and 3 at 3.09 Å) [SnAs₆ octahedron, angles 83 to 93°]. As1 has 6 Sn at 2.86 Å. As2 has 6 Sn (3 at 2.73 and 3 at 3.09 Å).", "The strongest bonds, judged by their lengths, form layers, and the shortest contact between those is Sn–Sn at 3.36 Å.", "Formation energy: −0.023 eV per atom, from grey Sn (space group Fd-3m) and grey As (space group R-3m).", "Magnetism: no moments.", "r²SCAN had relaxed the crystal to 25.40 Å³ per atom.", "Band gap (r²SCANh): none, so it is a metal."]}, "run_times": {"this_calculation": ["The learned potential PET-MAD, first guess at the structure, which DFT may not use (7 atoms): 8 s on 4 vCPUs (AMD EPYC).", "r²SCAN single point, 5 runs (7 atoms): from 4 s (196 k-points, light settings) to 17 s (675 k-points) on 4 vCPUs, summing to 40 s.", "r²SCAN relaxation, 2 runs (7 atoms, 5 steps): 23 s (675 k-points) and 50 s (256 k-points) on 4 vCPUs.", "r²SCANh relaxation (7 atoms, 100 k-points, 6 steps): 50 min on 16 vCPUs (Intel Xeon).", "Together these used 13 vCPU-hours."]}}